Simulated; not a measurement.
{"formula": "Rb5AgO2(CO3)", "space_group": "Pmm2", "property": "effective masses", "method": {"name": "r²SCAN+rVV10 without spin–orbit coupling or phonons, as the bare bands' conductivity masses, averaged over each edge's carriers at 300 K", "program": "The DFT code and BoltzTraP2 26.3.1"}, "notes": ["A carrier's mass is the harmonic mean over directions.", "The distance to the next band is the least at one k-point, among the states within 0.1 eV of the edge.", "Coordinates of k are in the reciprocal axes of the conventional cell.", "The remaining notes are on the crystal's structure and ground state.", "r²SCAN+rVV10 puts Cu's and Ag's filled d levels too high, so such a compound's gap is typically 0.8 to 1.5 eV too narrow, and can close."], "caution": "Some of these results are doubtful; see the notes after them.", "values": {"electron_mass_mₑ": 1.2, "electron_masses_by_direction_mₑ": {"along b": 0.9, "along a": 1.1, "along c": 2.9}, "electron_density_of_states_mass_mₑ": 2.0, "effective_density_of_conduction_states_at_300_K_per_cm3": 7.1e+19, "conduction_bottom_at": "zone-boundary point k = (0, 0, 0.5)", "distance_to_the_next_conduction_band_eV": 1.11, "hole_mass_mₑ": 2.2, "hole_masses_by_direction_mₑ": {"along a": 0.76, "along c": 28, "along b": 29}, "hole_density_of_states_mass_mₑ": 4.7, "effective_density_of_valence_states_at_300_K_per_cm3": 2.5e+20, "valence_top_at": "zone-boundary point k = (0, 0.5, 0)", "distance_to_the_next_valence_band_eV": 0.08}, "structure": {"cell": {"a": 5.388, "b": 9.552, "c": 5.568}, "sites": [["Rb", "1a", 0, 0, 0], ["Rb", "2g", 0, 0.2572, 0.4647], ["Rb", "2h", 0.5, 0.263, 0.9493], ["Ag", "1b", 0, 0.5, 0.9648], ["C", "1c", 0.5, 0, 0.5051], ["O", "1c", 0.5, 0, 0.7375], ["O", "2g", 0, 0.2898, 0.9653], ["O", "2h", 0.5, 0.1178, 0.3896]], "relaxed_in": "r²SCAN+rVV10", "starting_structure": "a calculated one, made by putting other elements into a structure from the Materials Project or the Crystallography Open Database and relaxing it with the learned potential PET-OMat"}, "ground_state": {"method": "r²SCAN+rVV10", "program": "dft", "energy_above_hull_meV_per_atom": 57, "magnetic_order": "none"}, "notes_on_the_results": {"notes": ["HSE06 puts the conduction bottom at Γ, so the electrons' masses may differ from these.", "The gap of these bands, 1.39 eV, is well under HSE06's with spin–orbit coupling, 2.46, so their edges may be other states than the real ones, or have other shapes."], "on_the_method": {"known_error": "These bands' gap is far from HSE06's, which our tests don't cover, and a light band's mass can then be off by a factor of two or more."}}, "run_times": {"this_property": ["r²SCAN+rVV10 single point with band energies, 5 runs (12 atoms, 36 k-points): from 12 s (bands at 50 k-points) to 37 s (bands at 320 k-points) on 16 vCPUs (Intel Xeon), summing to 1.8 min.", "BoltzTraP2, band interpolation and Boltzmann transport (12 atoms, 3 bands, 468 irreducible k-points): 4 s on 4 vCPUs (Intel Xeon).", "Together these used 29 vCPU-minutes."]}}